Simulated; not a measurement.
{"formula": "MgAg14Sn", "space_group": "P4/mmm", "property": "orbital make-up of the electronic states", "method": {"name": "r²SCAN, with Löwdin's projections of the states", "program": "our DFT code", "known_error": "In our tests on 61 crystals, our DFT code and VASP agreed within 0.05 eV on a centre and 1 point on a share nine times in ten, but another choice of orbitals often changes a share by 10 to 60% of itself, and typically moves a centre by 0.1 eV, or by 0.3 for an early metal's d and 0.7 for a metal's p."}, "notes": ["Our DFT code projects the states on free atoms' orbitals, made orthogonal by Löwdin's method, and our own script averages over energy, so counts and shares are approximate.", "A shell's centre is the mean energy of the middle 80% of its filled states, over all its element's atoms, and its marks are the means around their 10% and 90% points. Its count includes its share of the bonds, so a formally empty shell has one too.", "Energies are from the Fermi level, and states are counted down to −12 eV, or −17 for Sn 5s and Sn 5p. A shell may have gaps between its marks, so its centre is a mean and needn't be a level. Weight in a distant band can pull a mark far out, and the centre too.", "Densities of states are of both spins, and are converged to about 5%, except beside narrow peaks and in dips. Those at the Fermi level are averaged over about 0.1 eV, so beside a steep edge they take in its tail.", "These states are calculated without spin–orbit coupling, which would split Sn 5p.", "The remaining notes are on the crystal's structure and ground state.", "r²SCAN puts grey tin, the reference for Sn, about 0.1 eV per atom too far below white tin, the metal (against the real difference in Mehl et al., arXiv:2010.07168). So a metal's formation energy can be about 0.1 eV too high for each Sn atom, as our fit to measured intermetallics also finds, with a wide scatter. That changes its energy above the hull only where elemental Sn is a competing phase."], "caution": "Some of these results are doubtful; see the notes after them.", "values": {"filled_shells": {"Ag 4d": {"electrons_per_atom": 9.9, "centre_eV": -4.91, "lower_mark_eV": -6.2, "upper_mark_eV": -3.6}, "Sn 5s": {"electrons_per_atom": 1.6, "centre_eV": -7.67, "lower_mark_eV": -9.5, "upper_mark_eV": -1.8}, "Sn 5p": {"electrons_per_atom": 3.3, "centre_eV": -3.54, "lower_mark_eV": -6.6, "upper_mark_eV": -0.6}}, "states_at_the_fermi_level_per_eV_per_atom": 0.23, "mean_states_per_eV_per_atom_in_ranges_from_the_fermi_level": {"−1.5 to 0 eV": 0.26, "−0.3 to 0 eV": 0.26, "0 to 0.3 eV": 0.23, "0 to 1.5 eV": 0.26}, "shares_at_the_fermi_level_percent": {"Ag 4d": 13, "Sn 5p": 12, "Sn 5s": 2, "the rest": 73}, "states_at_the_fermi_level_per_eV_per_atom_of_its_element": {"Ag 4d": 0.036, "Sn 5s": 0.087, "Sn 5p": 0.43}}, "structure": {"cell": {"a": 5.847, "c": 8.281}, "sites": [["Mg", "1a", 0, 0, 0], ["Ag", "1b", 0, 0, 0.5], ["Ag", "1d", 0.5, 0.5, 0.5], ["Ag", "2e", 0, 0.5, 0.5], ["Ag", "2f", 0, 0.5, 0], ["Ag", "8r", 0.2472, 0.2472, 0.2535], ["Sn", "1c", 0.5, 0.5, 0]], "relaxed_in": "r²SCAN", "starting_structure": "a calculated one from the Alexandria database"}, "ground_state": {"method": "r²SCAN", "program": "our DFT code", "energy_above_hull_meV_per_atom": 13, "magnetic_order": "none"}, "notes_on_the_results": {"notes": ["Within 1.5 eV of the Fermi level the density of states, per eV and atom and averaged over about 0.1 eV, is highest (0.33) at −0.50 eV. Within 1.5 eV of the Fermi level it is lowest (0.21) at −0.95 eV.", "The rest of the states lies in shells that aren't named, such as most elements' outer s, or in no orbital, as between the atoms. At the Fermi level it is so large that the named shells are a poor description. Most metals' empty p shells aren't projected on, so their neighbours' counts and shares take in part of that weight."]}, "run_times": {"this_property": ["Our DFT code, r²SCAN single point with density of states (16 atoms, 180 k-points, 968-point k-mesh for the density of states): 23 s on 16 vCPUs (AMD EPYC)."]}}